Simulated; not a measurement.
{"material": "amorphous Ti₅₄Sr₂₂Zr₁₅Hf₉ oxide", "family": "amorphous high-κ oxides", "design": {"base": "Ti", "second": "Zr", "second_percent": 15, "third": "Hf", "third_percent": 9, "fourth": "Sr", "fourth_percent": 22, "nitrogen": 0}, "nominal_atomic_percent": {"Hf": 3.24, "O": 64.03, "Sr": 7.91, "Ti": 19.42, "Zr": 5.4}, "method": "The learned potential PET-MAD-S 1.6 cooled 6 melts of about 100 atoms (starting temperature 3200 to 3800 K) at 70 to 83 K/ps, with its pressure corrected to DFT's, to 45% of their starting temperature, and then to 300 K in a few ps. r²SCAN+rVV10 then relaxed each glass's atoms and volume at 0 K. Springs kept the hot anions from pairing. So fast a quench leaves more disorder than a real glass has, and the composition may really crystallise or unmix. VASP then calculated the cells in r²SCAN+rVV10 at one k-point, without spin. A cell counts as relaxed if no force is over 0.15 eV/Å. A learned potential proposes how the ions follow a strain or a field, and directions in which it slides are pinned. That can leave one cell's modulus a fifth too high. The moduli are Voigt's averages, an upper bound. Neighbours are counted within 1.32 times the cation's usual distance to its three nearest anions, and their means are over the cations. The mean bond length averages each kind of bond's median. The formation energy is from the elements' crystals and molecules, whose runs had their own cutoff and k-meshes, with no correction. The electrons' responses are plain r²SCAN's. The spectrum is of independent electrons on a finer mesh, with the empty bands raised by HSE06's shift. Tauc's line is fitted where α is 30,000 to 200,000 per cm, and no gap is given where it ends well below the cells' lowest transitions. The index is at 633 nm, from ε∞ in a finite field, with that spectrum's dispersion.", "check_against_measurements": {"summary": "Against measurements on dense films and bulk glasses of oxides and oxynitrides, this method's mean error, and its root-mean-square error in a change, were: density 1% low and 5% (45 cases); Young's modulus 18% low and 21% (29 cases); index 1% high and 3% (34 cases); dielectric constant κ 3% low and 37% (76 cases); Tauc gap 13% low and 23% (31 cases, and 1 with no value). Over amorphous materials of all sorts, they were 1% high and 2% for 50 bond lengths, and 1% high and 13% for 53 coordination numbers. No formation energy or thermal conductivity was compared.", "properties": {"density": {"bar": "met", "least_change_taken_as_resolved": "12%"}, "Young's modulus": {"bar": "missed, with an error in a change of 21% (23% among films), against a bar of 11% and 64% for predicting no change", "least_change_taken_as_resolved": "26%"}, "refractive index": {"bar": "missed, with an error in a change of 4.1% among films, against a bar of 3.5% and 19% for predicting no change", "least_change_taken_as_resolved": "7%"}, "dielectric constant κ": {"bar": "missed, with an error in a change of 37% (45% among films), against a bar of 15% and 90% for predicting no change", "least_change_taken_as_resolved": "57%"}, "Tauc gap": {"bar": "missed, with an error in a change of 23%, against a bar of 9% and 39% for predicting no change", "least_change_taken_as_resolved": "26%"}, "mean bond length": {"bar": "missed, with an error in a change of 2.7% among films, against a bar of 2% and 22% for predicting no change", "least_change_taken_as_resolved": "4%"}, "mean coordination number": {"bar": "missed, with an error in a change of 13% (15% among films), against a bar of 10% and 69% for predicting no change", "least_change_taken_as_resolved": "17%"}}}, "density_g_per_cm3": {"mean": 4.808, "standard_error": 0.047, "cells": 6}, "youngs_modulus_gpa": {"mean": 102.904, "standard_error": 5.771, "cells": 6}, "refractive_index": {"mean": 2.152, "standard_error": 0.01, "cells": 4}, "static_dielectric_constant": {"mean": 21.844, "standard_error": 1.305, "cells": 4}, "tauc_gap_ev": {"mean": 4.377, "standard_error": 0.037, "cells": 4}, "mean_coordination": {"mean": 6.167, "standard_error": 0.046, "cells": 6}, "mean_bond_length_angstrom": {"mean": 2.156, "standard_error": 0.006, "cells": 6}, "formation_energy_ev_per_atom": {"mean": -3.459, "standard_error": 0.004, "cells": 6}, "reuss_lower_bound_on_youngs_modulus_gpa": 76.371, "neighbours": {"Hf": {"O": {"number": 6.368, "median_distance_angstrom": 2.103}}, "O": {"Hf": {"number": 0.315, "median_distance_angstrom": 2.103}, "Sr": {"number": 0.971, "median_distance_angstrom": 2.593}, "Ti": {"number": 1.641, "median_distance_angstrom": 1.916}, "Zr": {"number": 0.542, "median_distance_angstrom": 2.129}}, "Sr": {"O": {"number": 7.771, "median_distance_angstrom": 2.593}}, "Ti": {"O": {"number": 5.385, "median_distance_angstrom": 1.916}}, "Zr": {"O": {"number": 6.5, "median_distance_angstrom": 2.129}}}, "spectrum": {"note": "Near and below the gap it includes the defect states that so fast a quench leaves.", "photon_energy_ev": [3.4, 3.9, 4.4, 4.9, 5.4, 5.9, 6.4, 6.9, 7.4], "epsilon_2": [0.0, 0.001, 0.037, 0.824, 2.65, 4.361, 4.85, 4.821, 4.922]}, "notes_on_the_results": {"remarks": ["HSE06's highest filled and lowest empty levels at Γ, which may be a defect's, lie 4.57, 4.16, 4.49, 3.89 eV apart in the cells. It puts the six levels on each side of the gap 1.20 eV further apart, on average, than r²SCAN does.", "Tauc's line is fitted to the cells' mean r²SCAN spectrum of independent electrons, raised by that much, where α is 30,000 to 200,000 cm⁻¹. α first reaches 10,000 cm⁻¹ at 4.55 eV and 100,000 cm⁻¹ at 5.00 eV.", "The cells' own indices are 2.127, 2.143, 2.170, 2.167, and those cells' mean density is 4.830 g/cm³."]}, "run_times": ["melt and quench on the learned potential PET-MAD-S 1.6 (with VASP's single points, to correct its pressure), 6 runs (97 to 103 atoms): 6,710 to 7,670 s each on 4 vCPUs (AMD EPYC).", "r²SCAN+rVV10 relaxation in VASP, 6 runs (97 to 103 atoms): 359 to 2,051 s each on 16 vCPUs (AMD EPYC, Intel Xeon).", "r²SCAN response to a field in VASP, 4 runs (97 to 100 atoms): 945 to 2,311 s each on 16 vCPUs (AMD EPYC, Intel Xeon).", "r²SCAN+rVV10 force constants in VASP, 4 runs (97 to 100 atoms): 783 to 1,167 s each on 16 vCPUs (AMD EPYC, Intel Xeon).", "r²SCAN+rVV10 elastic constants in VASP, 6 runs (97 to 103 atoms): 1,172 to 2,139 s each on 16 vCPUs (AMD EPYC, Intel Xeon).", "HSE06 levels in VASP, 4 runs (97 to 100 atoms): 304 to 682 s each on 16 vCPUs (AMD EPYC).", "r²SCAN optical spectrum in VASP, 4 runs (97 to 100 atoms): 961 to 1,418 s each on 16 vCPUs (AMD EPYC)."]}